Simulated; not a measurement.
{"material": "amorphous Al₀.₉Sr₀.₁O₁.₄₅ on GaN", "family": "amorphous insulators on GaN and silicon carbide", "design": {"channel": "GaN", "host": "Al", "guest": "Sr", "share": 0.1, "nitrogen": 0}, "what": "band alignment of amorphous Al₀.₉Sr₀.₁O₁.₄₅ on GaN(0001)", "method": "The line-up is the mean of 10 stacks in r²SCAN, and the insulator's edges are the median of 6 vibrating cells in dielectric-dependent PBE0. All were quenched with the learned potential PET-MAD. The channel's edges are HSE06's, with spin–orbit coupling. The code is our DFT code, but for the channel's lattice and spin–orbit shift and the permittivity, which are VASP's. The interfaces are abrupt, with no interlayer. A stack has a gap if r²SCAN gives it over 0.3 eV at its one k-point. The others are averaged in, and the barriers are unsound if they are the majority. VASP is version 6.6.1, in our patched build r9 for the channel, and our patched build r10 for the permittivity. Stacks and cells of the glass are tested by their structures, with limits of our own, and those that fail are left out of the means. A stack fails if no chain of bonds leads through its insulator, if it holds a molecule of N₂, or if it partly crystallised. A cell of the glass fails for either of the last two reasons, and also counts as partly crystallised if neighbouring cations' bond-order vectors q₆ overlap by over 0.5 on average. One with a bond between two anions is also run in r²SCAN on 2×2×2 k-points, and fails unless it has a gap of at least 0.5 eV there. Any that fail several tests are counted under only one. The method's own check against measurements was made without these tests. PET-MAD gives forces in two ways, as the gradient of its energy and by a quicker direct prediction, which needn't agree with it. The glass alone was quenched with the gradient. The stacks, and the glasses in the method's own check against measurements, were quenched with the direct forces. On average, the middles of the stacks' films are 95% as dense as the glass. The optical permittivity is from r²SCAN in VASP.", "check_against_measurements": {"summary": "Barriers for holes were compared with 18 photoemission values from three groups, mostly of simple oxides on GaN. A change of insulator within one group's values was 0.63 eV off, against 1.03 eV for predicting no change, but among the metal oxides alone it was hardly better than predicting no change. Barriers for electrons failed the same check (1.6 eV off, no better than no change), and oxynitrides, the interface's own dipole and the other properties are unchecked.", "properties": {"barrier for holes": {"bar": "missed, with an error in a change of 0.63 eV, where 0.5 was allowed and predicting no change gives 1.03", "least_change_taken_as_resolved": "0.65 eV"}}, "failed": {"barrier for electrons": "an error in a change of 1.63 eV, against a bar of 0.50 and 1.60 for predicting no change"}}, "known_limit": "Against 12 measured cases on GaN and SiC, ten of this method's conduction edges were within about 0.8 eV, as often high as low. MgO's was about 3 eV too low, and that of an oxide of Al and Ti 1.5 eV too high. So a change in the barrier for electrons between insulators was no better than predicting none.", "caveats": ["By our own rule, a cell is partly crystallised if its cations' strongest Bragg peak is over half a perfect crystal's. Glassy ones have 0.15 to 0.4 of it, and some lie between.", "The hybrid's gaps of these glasses can miss those of real films by about 2 eV either way. Silica's is 9.9 eV against a measured 8.9 (Afanas'ev and Stesmans, 2000), and MgO's barriers on GaN are 2.3 eV for holes and 0.1 for electrons, against a measured 1.2 and 2.8 (Supardan and colleagues, 2019)."], "against_photoemission": "This very pair wasn't compared. In the check's Al₂O₃ on GaN, the insulator's conduction edge over the channel's valence edge is 0.13 eV above the median of 3 series of measurements (whose values span 0.8 eV), and the barrier for holes is within 0.1 eV of the median of 2 series of measurements (whose values span 0.8 eV). This design may miss by another amount.", "percent_of_stacks_with_a_gap": 100.0, "channel_gap_ev": 3.154, "values": {"electron_barrier_ev": 2.277, "hole_barrier_ev": 1.721, "insulator_gap_ev": 7.152, "density_g_cm3": 3.064, "optical_permittivity": 2.66}, "standard_errors_of_sampling": {"electron_barrier_ev": 0.137, "hole_barrier_ev": 0.152, "insulator_gap_ev": 0.063, "density_g_cm3": 0.054, "optical_permittivity": 0.035}, "tests_of_the_structures": {"stacks": {"calculated": 10, "passed": 10}, "cells_of_the_glass": {"calculated": 6, "passed": 6}}, "definitions": "The barrier for holes is the channel's valence edge less the insulator's, and that for electrons is the insulator's conduction edge less the channel's. By our own rule, the glass's valence edge passes over one filled level for every 20 anions, which in oxides usually puts it 0.2 to 0.7 eV under the highest, and with nitrogen can put it further. Its conduction edge passes over up to as many empty levels that are spread over fewer than ten atoms.", "run_times": ["r²SCAN and HSE06 on the channel's crystal in our DFT code (4 atoms): 11 s on 16 vCPUs (Intel Xeon).", "melt and quench of the insulator on the channel with PET-MAD, 10 runs (302 atoms): 867 to 3,947 s each on 16 vCPUs (AMD EPYC, Intel Xeon).", "r²SCAN relaxation of the stack in our DFT code, 10 runs (392 atoms): 369 to 1,184 s each on 16 vCPUs (Intel Xeon).", "melt, quench and vibrations of the glass with PET-MAD, on its energy's gradient, 6 runs (120 atoms): 3,683 to 3,813 s each on 4 vCPUs (AMD EPYC).", "r²SCAN relaxation of the glass in our DFT code, 6 runs (120 atoms): 91 to 469 s each on 16 vCPUs (AMD EPYC, Intel Xeon).", "levels of the glass in our DFT code, once with HSE06 and twice with dielectric-dependent PBE0, 6 runs (120 atoms): 153 to 472 s each on 16 vCPUs (AMD EPYC, Intel Xeon)."]}